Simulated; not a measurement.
{"formula": "La2Cl5", "space_group": "P2_1/m", "property": "magnetic ground state among collinear orders", "method": {"name": "r²SCAN+rVV10", "program": "dft", "known_error": "On insulators without a U in our tests, it told rightly whether a magnet has a net moment or is an antiferromagnet in 124 of 135, missed measured ordered moments by 0.4 μB on average, and gave an order to 9 of 22 that really have none. Its competing phases and elements may have used any of our builds. Put on one zero, their energies agreed within 0.13 meV per atom in nine of ten, but about one magnetic run in fifty ended in another state."}, "notes": ["The moments are spins alone, and a site's is that within a sphere whose radius is about 0.4 of its atom's shortest bond.", "A label such as La1 counts that element's sites, in the structure's order."], "caution": "Some of these results are doubtful; see the notes after them.", "values": {"magnetic_order": "antiferromagnetic", "kind_of_order_is_decided_in_this_method": false, "net_moment_μB_per_formula_unit": 0.0, "site_moments_μB": {"La1": [0.14, -0.14], "La2": [0.19, -0.19]}, "list_of_orders": [{"order": "the ground state's order (spins opposed in none of the La2–La2 pairs at 4.73 Å, none of the La1–La1 pairs at 4.77 Å and all of the La1–La2 pairs at 5.48 Å)", "energy_meV_per_magnetic_atom": -0.6}, {"order": "spins opposed in all of the La2–La2 pairs at 4.73 Å, none of the La1–La1 pairs at 4.77 Å and all of the La1–La2 pairs at 5.48 Å", "energy_meV_per_magnetic_atom": -0.6}, {"order": "spins opposed in none of the La2–La2 pairs at 4.73 Å, all of the La1–La1 pairs at 4.77 Å and all of the La1–La2 pairs at 5.48 Å", "energy_meV_per_magnetic_atom": -0.5}, {"order": "parallel spins", "energy_meV_per_magnetic_atom": 0}]}, "structure": {"cell": {"a": 7.339, "b": 4.164, "c": 12.683, "beta": 92.62}, "sites": [["La", "2e", 0.0651, 0.25, 0.3369], ["La", "2e", 0.569, 0.25, 0.8393], ["Cl", "2e", 0.1486, 0.25, 0.5684], ["Cl", "2e", 0.3126, 0.25, 0.0128], ["Cl", "2e", 0.6795, 0.25, 0.2318], ["Cl", "2e", 0.6576, 0.25, 0.6191], ["Cl", "2e", 0.9572, 0.25, 0.8243]], "relaxed_in": "r²SCAN+rVV10", "starting_structure": "a calculated one, made by putting other elements into a structure from the Materials Project or the Crystallography Open Database and relaxing it with the learned potential PET-OMat"}, "ground_state": {"method": "r²SCAN+rVV10", "program": "dft", "energy_above_hull_meV_per_atom": 9}, "notes_on_the_results": {"notes": ["By their coarse meshes of k-points, the list's energies can be several meV off.", "The magnetic order is undecided, since the lowest states are too close to rank with confidence. One of them has a net moment of 1.0 μB per formula unit, and the values are for another. Spins are parallel out to 4.77 Å, and opposed in all of the La1–La2 pairs at 5.48 Å and in all at 7.14 Å. The spins form (101) layers 1.2 to 5.0 Å apart, two up and two down.", "This is the lowest state found from 26 collinear starts. The list's distances and energies, per La, are from rougher runs with fewer k-points, on the structure relaxed from parallel spins. With the full k-points, and relaxed only where that promised a gain, this state lies 0.6 meV per La below parallel spins. Relaxing this order promised next to no gain, so its structure is the one to which the parallel start relaxed. The gap depends on the order: in r²SCAN+rVV10 and on the same k-points, another state, with a net moment of 1.0 μB per formula unit, has a gap that is 0.20 eV narrower. The list leaves out further states, from −0.5 up.", "Where a spin is spread over several atoms, as here, the gap in r²SCAN+rVV10 was typically about half of HSE06's in our tests."]}}